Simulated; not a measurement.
{"formula": "LiCuCO3", "space_group": "P2_1/c", "property": "point defect", "of": {"defect": "Cu vacancy"}, "method": {"name": "HSE06 supercell at one k-point, with the atoms held where r²SCAN left them after a search in PBEsol, and corrected for its size", "program": "VASP 6.6.1, with our DFT code for the band gap and the permittivities, and pydefect 0.10.1 for the correction", "known_error": "This sort of defect wasn't checked systematically, but donors' levels deeper than 0.1 eV were 0.3 eV from measured ones on average, and anion vacancies' 0.5 eV; it binds localised holes less deeply than our study in r²SCAN, by up to 2 eV in the widest gaps."}, "notes": ["Charges from +1 to −1 were calculated, in a supercell of 144 atoms whose images lie 9.3 Å apart. There, at one mean-value k-point, away from Γ, VASP relaxed eight defect structures with PBEsol, and then, with r²SCAN, the best at each charge that the defect held. A relaxation stops, often at its first step in the second functional, once it is predicted to gain under 4 meV more in the first or 8 meV in the second, and that gain is counted. One that runs out of steps may have up to 50 meV left. The size correction (after Kumagai and Oba) uses a static permittivity of 6.3 to 9.9 by axis.", "The remaining notes are on the crystal's structure and ground state.", "r²SCAN binds monovalent Cu in oxides too weakly against divalent Cu and the metal, by about 0.1 eV for each Cu atom in our test against measurement. So it makes Cu₂O unstable against CuO and Cu, though the real one is stable.", "r²SCAN puts Cu's and Ag's filled d levels too high, so such a compound's gap is typically 0.8 to 1.5 eV too narrow, and can close."], "caution": "Some of these results are doubtful; see the notes after them.", "values": {"host_band_gap_eV": 3.56, "stable_charges": [0, -1], "further_charges_may_be_stable": true, "transition_levels": [{"charges": "0/-1", "above_valence_band_eV": null, "below_conduction_band_eV": null}]}, "structure": {"cell": {"a": 4.636, "b": 3.035, "c": 16.637, "beta": 95.21}, "sites": [["Li", "4e", 0.1754, 0.2492, 0.0609], ["Cu", "4e", 0.2976, 0.67, 0.7225], ["C", "4e", 0.2844, 0.17, 0.3831], ["O", "4e", 0.142, -0.0033, 0.3202], ["O", "4e", 0.1524, 0.2425, 0.445], ["O", "4e", 0.4417, 0.7386, 0.6177]], "relaxed_in": "r²SCAN", "starting_structure": "a calculated one from the Alexandria database"}, "ground_state": {"method": "r²SCAN", "program": "our DFT code", "energy_above_hull_meV_per_atom": 35, "magnetic_order": "none"}, "notes_on_the_results": {"notes": ["VASP then ran HSE06 on two of the defect's structures and on the perfect cell, with the atoms held. Those are the states that were stable in r²SCAN or might become so, and the hybrid hasn't tested any other charge. The valence-band top is the perfect cell's highest level, moved by r²SCAN's step from its k-point to the true top, and the gap of 3.6 eV is HSE06's by our DFT code.", "As the Fermi level rises through the gap, the defect's charge goes from 0 to −1. (0/−1) isn't settled: at a charge of 0, the study in r²SCAN, with self-interaction taken out, traps its hole, and the hybrid binds it less than that study does, and by under 0.6 eV if at all, on a structure from that study. It isn't known whether the defect can turn positive.", "Counting from the valence-band top, the study from r²SCAN's energies, in the same gap, has (0/−1) at 1.01 eV. That study's energy at a charge of 0 isn't plain r²SCAN's, whose self-interaction tends to spread a carrier. The trapped hole's energy is taken from its orbital, as calculated in the same structure without that carrier.", "At a charge of −1, its 2 nearest O (at first 1.91 to 1.93 Å away) move about 0.1 Å outwards.", "With self-interaction taken out, the study in r²SCAN traps a hole 1.01 eV from the valence-band top, at a charge of 0. Methods can differ by half an eV or more on such a carrier, even on one structure.", "These further numbers aren't settled. A state at a charge of 0 isn't counted, since a carrier is bound less than in r²SCAN with its self-interaction taken out. If it is counted, then by HSE06's own states, at 0 and −1, (0/−1) lies 0.56 eV above the valence-band top. The energy of so spread a hole depends on the cell. At its one k-point, the perfect crystal's highest filled level lies 0.06 eV below the valence-band top, and the hole gains up to 0.09 eV by exchange with itself.", "No starting structure put a second hole into the first one's distortion, so a state with two may lie lower than any here, which would deepen its level or add one.", "The study in r²SCAN has these doubts, which the hybrid hasn't tested. With the Fermi level at the conduction-band bottom, Li on Cu's site and a distant vacancy of Li together cost 1.1 eV less, so there this vacancy may turn into such a pair.", "HSE06 often makes so wide a gap too narrow, by a few tenths of an eV or, in the widest, by over 2 eV, so levels may lie further from one edge or both than is given, and one just inside the true gap may be missed.", "The remaining notes are on the crystal's structure and ground state.", "Learned potentials relaxed some other structures of this formula and put them higher, and DFT didn't calculate them, so one may still be lower."]}, "run_times": {"this_property": ["Our DFT code, r²SCAN single point (24 atoms, 40 k-points): 17 s on 4 vCPUs (Intel Xeon).", "Our DFT code, HSE06 single point with band energies (24 atoms, 50 k-points, bands at 1 k-point): 60 s on 16 vCPUs (AMD EPYC).", "Our DFT code, r²SCAN single point with band energies (24 atoms, 100 k-points, bands at 4 k-points): 6 s on 16 vCPUs (AMD EPYC).", "Our DFT code, r²SCAN DFPT Γ-point phonons, permittivity and Born charges with their ground state (24 atoms, 70 k-points, further k-points of its own for the field's response): 49 s on 16 vCPUs (AMD EPYC).", "pydefect, finite-size charge corrections, 16 runs: 2 to 9 s each on 4 vCPUs, summing to 58 s.", "Its runs, timed or not, include those on the perfect crystal, and the semilocal search for the defect's structures."]}}